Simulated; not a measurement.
{"subject": "Diffusion of one Zn adatom on Cu(110)", "series": ["Adatoms on Cu(110), in which the adatom changes", "Zn adatoms on metals' fcc (110) faces, in which the substrate's metal changes"], "substrate": "The cell has Cu₈₄ and one adatom, in 10.07 × 10.68 Å at 90°, and is 23.1 Å high. It was cut from the fcc crystal (a = 3.561 Å in r²SCAN+rVV10), with close-packed rows along x, and its lowest 36 atoms are held. The clean slab was relaxed in each semilocal method, also from one random shake, which found nothing lower by over 0.02 eV. No other reconstruction was tried, whatever the real face does.", "method": {"r²SCAN+rVV10": "Plane-wave PAW in the DFT code, with a cutoff of 450 eV (the middle of a smooth one), 3 × 3 k-points centred on Γ, Gaussian smearing of 0.15 eV extrapolated to zero, and a dipole correction. Sites and saddles were run without spin, unless a test of each found a lower magnetic state. Each site and saddle is converged to 0.03 eV/Å on DFT's own forces, and each saddle's DFT curvature along its path is negative or nearly zero, unless a doubt says otherwise. Forces had an SCF tolerance of 1e-6 eV an atom, which is looser than the default. Each energy had the default, and the program's search for lower electronic states.", "PBEsol": "Converged in the same way at its own lattice constant (+0.1%), with a cutoff of 420 eV. Its points began at r²SCAN+rVV10's, and it had no search of its own for other sites or paths.", "RPBE": "Converged in the same way at its own lattice constant (+3.2%), with a cutoff of 420 eV. Its points began at r²SCAN+rVV10's, and it had no search of its own for other sites or paths.", "search": "The learned potential PET-MAD-S v1.6.0, corrected to this case's 18 r²SCAN+rVV10 points, proposed the structures. From 7 unlike places it found 1 site and traced 2 paths between sites, and 2 exchanges with one surface atom, of which DFT followed the lowest if it came within about 0.6 eV of the hops. Every energy here is DFT's, but which sites a saddle joins, and the stability of each point in other directions, rest on that corrected potential.", "left_out": "The energies have no zero-point or thermal part, and no spin–orbit coupling. The cell is neutral, and the surface has no defects but those named."}, "known_errors": ["Against 87 measured barriers on flat faces, mostly of metals, r²SCAN+rVV10's median error is 26% (0.08 eV), more often too high than too low, which misses our mark of 20%. Between cases that share an adatom or a substrate and differ by over 0.1 eV, it has the right order in 169 of 186 pairs, with a mean error of 47% of the mean difference. The measurements have errors too, and those of different laboratories sometimes differ severalfold. On the 67 that all three have, the median errors are 25% in r²SCAN+rVV10, 26% in PBEsol and 19% in RPBE.", "Against 26 measured adsorption energies of metal atoms, nearly all on metals, r²SCAN+rVV10's median error is 26% (0.53 eV; always guessing the measured median gives 15%), and it binds too strongly in 21. That misses our mark of 10%.", "A harder search from other starts, begun on another potential, was made for 24 random cases of this sort. It changed none of 31 barriers by over 0.03 eV, and 2 more had a value in only one of the searches. Rearranged structures are only met by chance, and it met one over 0.1 eV below the usual search's lowest in 1 of those cases. In one its lowest site was 1.6 eV (20%) higher.", "In 15 random cases on flat metals, two more layers with a finer k-mesh and more vacuum changed barriers by a mean of 0.01 eV (2% of their mean size) and at most 0.03 eV, and adsorption energies by a mean of 0.04 eV (1% or less of their mean size) and at most 0.14 eV. In 1 case the larger cell gave no barrier. In one more the two cells' lowest sites were unlike structures, 2.8 eV apart.", "In 11 random cases on flat metals, a wider cell changed barriers by a mean of 0.01 eV (3% of their mean size) and at most 0.07 eV, and adsorption energies by a mean of 0.04 eV (1% of their mean size) and at most 0.11 eV. In one more the two cells' lowest sites were unlike structures, 1.1 eV apart."], "meanings": "An adsorption energy is from the clean slab and the free atom, and is negative where the atom binds. A barrier for hopping is the highest saddle on the lowest route that was found from the adatom's lowest site to a copy of it, less that site's energy. A structure counts as rearranged, and not as a site, if an atom of the slab has left its place, or if the adatom lies over 2 Å below where it would touch the slab from above (by covalent radii). In an exchange the adatom takes a surface atom's place, and that atom becomes the adatom. Its barrier also counts from the lowest site.", "energies_eV": {"barrier for hopping, in the easiest direction": {"r²SCAN+rVV10": 0.255, "PBEsol": 0.26, "RPBE": 0.21}, "barrier for hopping, in any other direction": {"r²SCAN+rVV10": 0.784, "PBEsol": 0.787, "RPBE": 0.478}, "barrier for exchange with a surface atom": {"r²SCAN+rVV10": 0.307, "PBEsol": 0.318, "RPBE": 0.255}, "adsorption energy": {"r²SCAN+rVV10": -1.939, "PBEsol": -1.85, "RPBE": -0.999}}, "agreement_between_methods": ["The barrier for hopping spans 0.050 eV among these 3 methods, or 21% of their mean size.", "The adsorption energy spans 0.940 eV among these 3 methods, or 59% of their mean size.", "Of the easiest hop and exchange, the easiest hop is lower in r²SCAN+rVV10, PBEsol and RPBE.", "They agree on the sign of each energy that more than one of them gives."], "rates_per_second": {"about": "At 25, 100, 250 and 400 °C, for crossing one copy of that saddle from the site that its barrier counts from, by transition-state theory with no tunnelling or recrossing. Every method takes r²SCAN+rVV10's prefactors, which treat the adatom alone, on a held slab, as a quantum harmonic oscillator. The prefactors haven't been checked against measurements, and an error of 0.1 eV in a barrier changes a rate 49-fold at 25 °C and 5.6-fold at 400 °C.", "hopping, in the easiest direction": {"prefactor": "2.2e12, 2.2e12, 2.2e12, 2.2e12 (from vibrations of 2.6, 4.3 and 4.7 THz at the site, and 4.3 and 5.4 THz across the saddle)", "r²SCAN+rVV10": "1.1e8, 7.9e8, 7.7e9, 2.7e10", "PBEsol": "8.8e7, 6.8e8, 6.9e9, 2.5e10", "RPBE": "6.2e8, 3.2e9, 2.1e10, 5.9e10", "fastest_over_slowest": "7, 4.7, 3, 2.4"}, "hopping, in any other direction": {"prefactor": "5.6e12, 5.5e12, 5.5e12, 5.4e12 (from vibrations of 2.6, 4.3 and 4.7 THz at the site, and 2.3 and 4.2 THz across the saddle)", "r²SCAN+rVV10": "3.1e-1, 1.4e2, 1.5e5, 7.3e6", "PBEsol": "2.8e-1, 1.3e2, 1.4e5, 7.0e6", "RPBE": "4.6e4, 1.9e6, 1.4e8, 1.4e9", "fastest_over_slowest": "1.7e5, 1.5e4, 9.5e2, 2.1e2"}, "exchange with a surface atom": {"prefactor": "2.2e12, 2.2e12, 2.2e12, 2.2e12 (assumed to be that for hopping in the easiest direction, so these rates may be tenfold off or more)", "r²SCAN+rVV10": "1.4e7, 1.6e8, 2.4e9, 1.1e10", "PBEsol": "9.2e6, 1.1e8, 1.9e9, 9.1e9", "RPBE": "1.1e8, 7.9e8, 7.7e9, 2.7e10", "fastest_over_slowest": "12, 7.1, 4, 3"}}, "routes_in_r²SCAN+rVV10": {"barrier for hopping, in the easiest direction": "The route runs along the close-packed rows. On the corrected potential the route has 1 move, of 2.5 Å, and advances by (2.5, 0.0) Å.", "barrier for hopping, in any other direction": "The route runs across the close-packed rows. On the corrected potential the route has 1 move, of 3.6 Å, and advances by (0.0, -3.6) Å.", "barrier for exchange with a surface atom": "On the corrected potential the Cu atom that is pushed out ends 4.4 Å from where the adatom was, across the close-packed rows."}, "sites_and_saddles_in_r²SCAN+rVV10": {"lowest site": {"place": "a hollow of the trough", "nearest_neighbours_A": "1 Cu at 2.39, 4 Cu at 2.48", "height_over_the_clean_slab's_outermost_atom_A": 1.17, "most_displaced_atom_of_the_slab": "Cu, by 0.08 Å", "adatom's_Bader_charge_e": 0.15, "adatom's_Hirshfeld_moment_muB": 0.0, "change_in_the_work_function_eV": -0.07, "atoms_around_the_adatom_A": "Zn 0.00 0.00 0.00; Cu 0.00 0.00 -2.39; Cu 1.26 1.82 -1.13; Cu 1.25 -1.82 -1.13; Cu -1.26 1.81 -1.14; Cu -1.26 -1.81 -1.13; Cu 2.52 0.00 -2.29; Cu -2.52 0.00 -2.30"}, "saddle of the hop in the easiest direction": {"energy_over_the_lowest_site_eV": 0.255, "place": "a long bridge, in the trough", "nearest_neighbours_A": "2 Cu at 2.32, 2 Cu at 2.55", "height_over_the_clean_slab's_outermost_atom_A": 1.13, "most_displaced_atom_of_the_slab": "Cu, by 0.25 Å", "adatom's_Bader_charge_e": 0.19, "adatom's_Hirshfeld_moment_muB": 0.0, "change_in_the_work_function_eV": -0.1, "adatom's_rough_share_of_the_motion_along_the_path": 0.92, "atoms_around_the_adatom_A": "Zn 0.00 0.00 0.00; Cu 0.00 2.03 -1.12; Cu 0.00 -2.03 -1.12; Cu 1.25 0.00 -2.22; Cu -1.25 0.00 -2.22; Cu 2.49 1.81 -1.10; Cu 2.49 -1.81 -1.10; Cu -2.49 1.80 -1.10; Cu -2.49 -1.81 -1.10; Cu 0.00 1.79 -3.56; Cu 0.00 -1.79 -3.56"}, "saddle of the hop in another direction": {"energy_over_the_lowest_site_eV": 0.784, "place": "a short bridge, on a row", "nearest_neighbours_A": "2 Cu at 2.41", "height_over_the_clean_slab's_outermost_atom_A": 2.08, "most_displaced_atom_of_the_slab": "Cu, by 0.04 Å", "adatom's_Bader_charge_e": 0.11, "adatom's_Hirshfeld_moment_muB": 0.0, "change_in_the_work_function_eV": -0.15, "adatom's_rough_share_of_the_motion_along_the_path": 0.99, "atoms_around_the_adatom_A": "Zn 0.00 0.00 0.00; Cu 1.27 0.02 -2.05; Cu -1.27 0.02 -2.05; Cu 0.00 -1.77 -3.23; Cu 0.00 1.80 -3.23; Cu -1.26 -3.54 -2.08; Cu 1.26 -3.54 -2.08; Cu -3.77 0.02 -2.07; Cu 3.77 0.02 -2.07; Cu -1.26 3.57 -2.08; Cu 1.26 3.57 -2.08"}, "saddle of the exchange": {"energy_over_the_lowest_site_eV": 0.307, "nearest_neighbours_A": "1 Cu at 2.34, 1 Cu at 2.39, 1 Cu at 2.40, 1 Cu at 2.59, 1 Cu at 2.66", "height_over_the_clean_slab's_outermost_atom_A": 0.94, "most_displaced_atom_of_the_slab": "Cu, by 0.88 Å", "adatom's_Bader_charge_e": 0.17, "adatom's_Hirshfeld_moment_muB": 0.0, "change_in_the_work_function_eV": -0.05, "adatom's_rough_share_of_the_motion_along_the_path": 0.44, "atoms_around_the_adatom_A": "Zn 0.00 0.00 0.00; Cu -0.38 -2.25 -0.52; Cu 0.94 0.35 -2.17; Cu -0.36 2.19 -0.93; Cu -1.59 0.30 -2.03; Cu 2.03 -1.47 -0.90; Cu 2.13 2.07 -0.92; Cu -2.80 -1.52 -0.91; Cu -0.35 -1.48 -3.32; Cu -2.86 2.10 -0.93; Cu -0.35 2.11 -3.38; Cu 3.43 0.29 -2.06; Cu 0.95 -3.30 -2.17"}, "end of the exchange": {"nearest_neighbours_A": "1 Cu at 2.47, 1 Cu at 2.48, 1 Cu at 2.50, 1 Cu at 2.53, 1 Cu at 2.54, 1 Cu at 2.56, 1 Cu at 2.57, 1 Cu at 2.62", "height_over_the_clean_slab's_outermost_atom_A": 0.13, "most_displaced_atom_of_the_slab": "Cu, by 2.47 Å, with its neighbours 1 Cu at 2.32, 1 Cu at 2.43, 1 Cu at 2.44, 1 Cu at 2.46, 1 Zn at 2.47 Å", "place": "in the place of the atom that it pushed out", "adatom's_Bader_charge_e": 0.21, "adatom's_Hirshfeld_moment_muB": 0.0, "change_in_the_work_function_eV": -0.1, "atoms_around_the_adatom_A": "Zn 0.00 0.00 0.00; Cu 1.31 -1.86 0.97; Cu -1.25 1.72 -1.27; Cu 1.27 1.73 -1.28; Cu -2.53 -0.06 -0.13; Cu 2.54 -0.03 -0.10; Cu -1.26 -1.84 -1.25; Cu 0.01 -0.06 -2.57; Cu 1.27 -1.85 -1.35; Cu 0.01 3.50 -0.13; Cu -2.51 -0.07 -2.57; Cu 2.53 -0.05 -2.57; Cu 0.02 -3.64 -0.10"}}, "clean_surface": {"work_function_eV": {"r²SCAN+rVV10": 4.44, "PBEsol": 4.48, "RPBE": 4.18}, "top_layer's_d_band_centre_from_the_Fermi_level_eV": {"r²SCAN+rVV10": {"Cu": -2.43}}}, "free_atom": {"moment_muB": {"r²SCAN+rVV10": 0.0, "PBEsol": 0.0, "RPBE": 0.0}}, "run_times": ["r²SCAN+rVV10 relaxation of a bulk metal in the DFT code (1 atoms): 8 s on 8 vCPUs (AMD EPYC).", "r²SCAN+rVV10 relaxation of a clean slab (84 atoms): 425 s on 16 vCPUs (AMD EPYC).", "search for sites and paths on the learned potential PET-MAD-S v1.6.0 (85 atoms): 212 s on 8 vCPUs (AMD EPYC).", "r²SCAN+rVV10 single points that steer the search in the DFT code, 2 runs (85 atoms): 15 to 16 s each on one H100.", "search for sites and paths on the learned potential PET-MAD-S v1.6.0, corrected to the DFT points so far, 2 runs (85 atoms): 409 to 487 s each on 8 vCPUs (AMD EPYC, Intel Xeon).", "r²SCAN+rVV10 points that settle a minimum, and its search for lower states, in the DFT code, 2 runs (85 atoms): 36 to 40 s each on one H100.", "r²SCAN+rVV10 points that settle a saddle, and its search for lower states, in the DFT code, 4 runs (85 atoms): 41 to 44 s each on one H100.", "r²SCAN+rVV10 single point of a clean slab, with the search for lower states, in the DFT code (84 atoms): 434 s on 16 vCPUs (AMD EPYC).", "r²SCAN+rVV10 states of a free atom in the DFT code (1 atoms): 23 s on 8 vCPUs (AMD EPYC).", "r²SCAN+rVV10 single points for the adatom's vibrations in the DFT code, 3 runs (85 atoms): 22 to 39 s each on one H100.", "PBEsol relaxation of a bulk metal in the DFT code (1 atoms): 7 s on 8 vCPUs (AMD EPYC).", "PBEsol relaxation of a clean slab, 2 runs (84 atoms): 30 to 245 s each on 16 vCPUs (AMD EPYC).", "PBEsol single point of a clean slab, with the search for lower states, in the DFT code (84 atoms): 241 s on 16 vCPUs (AMD EPYC).", "PBEsol states of a free atom in the DFT code (1 atoms): 11 s on 8 vCPUs (AMD EPYC).", "PBEsol points that settle a minimum, and its search for lower states, in the DFT code (85 atoms): 39 s on one H100.", "PBEsol points that settle a saddle, and its search for lower states, in the DFT code, 4 runs (85 atoms): 34 to 46 s each on one H100.", "RPBE relaxation of a bulk metal in the DFT code (1 atoms): 6 s on 8 vCPUs (AMD EPYC).", "RPBE relaxation of a clean slab, 2 runs (84 atoms): 29 to 254 s each on 16 vCPUs (AMD EPYC).", "RPBE single point of a clean slab, with the search for lower states, in the DFT code (84 atoms): 245 s on 16 vCPUs (AMD EPYC).", "RPBE states of a free atom in the DFT code (1 atoms): 7 s on 8 vCPUs (AMD EPYC).", "RPBE points that settle a minimum, and its search for lower states, in the DFT code (85 atoms): 29 s on one H100.", "RPBE points that settle a saddle, and its search for lower states, in the DFT code, 4 runs (85 atoms): 34 to 51 s each on one H100."]}